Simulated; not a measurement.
{"formula": "EuZn", "space_group": "Pm-3m", "property": "phonon-limited electrical resistivity", "method": {"name": "Harmonic phonons and their coupling to each spin's electrons by linear response in PBEsol, without spin–orbit coupling, and then the Boltzmann equation with the spins held in the ground state's order, whose result our own script scales to the converged plasma energies", "program": "dft", "known_error": "It leaves out magnons and disorder of the spins, and in our tests it gave 0.24 to 0.79 times the measured resistivities of seven magnets that are ordered at 300 K, and Fe's current a polarisation of 21%, against 77% measured in a film (arXiv:2412.20531), but no crystal in those tests has f electrons among its bands."}, "notes": ["The mesh of phonons stands for a supercell 13 Å wide.", "The resistivity that is given without an axis is the inverse of the conductivity's mean over directions, any mean free path is a mean too, and each plasma energy a root mean square.", "Magnons and disorder of the spins are left out. They add to the resistivity and mix the two spins' currents, the more so the nearer the ordering temperature is, which isn't calculated here. PBEsol treats the f electrons of Eu as ordinary band electrons, which is wrong where they are nearly localised.", "A magnet's phonons are interpolated plainly, with no correction from the mesh for the Fermi surface, which can put λ a fifth or more off.", "These numbers are for spins that are held in order, which can itself make directions differ. If the real crystal orders only below 300 K, or not at all, then at 300 K its current isn't polarised, and any disordered moments may scatter more than the phonons do.", "It's in PBEsol since we don't run r²SCAN's linear response on magnets.", "The remaining notes are on the crystal's structure and ground state.", "r²SCAN puts Eu's filled 4f levels too high, which narrows the gap of a compound of divalent Eu or closes it, and its volume can be 5% too small.", "r²SCAN can choose the wrong magnetic order in a metal."], "caution": "Some of these results are doubtful; see the notes after them.", "structure": {"cell": {"a": 3.719}, "sites": [["Eu", "1a", 0, 0, 0], ["Zn", "1b", 0.5, 0.5, 0.5]], "relaxed_in": "r²SCAN", "starting_structure": "a measured one from the Crystallography Open Database"}, "values": {"resistivity_300K_microohm_cm": 23, "resistivity_by_axis_300K_microohm_cm": {"a": 20, "b": 25, "c": 25}, "current_weighted_mean_free_path_300K_nm": 6.9, "size_of_the_currents_spin_polarisation_percent": 0, "carriers_by_spin": {"each": {"plasma_energy_eV": 2.5, "states_at_fermi_level_per_eV_per_atom": 0.45, "electron_phonon_coupling_lambda": 0.23, "transport_electron_phonon_coupling": 0.26}}}, "ground_state": {"method": "r²SCAN", "program": "dft", "energy_above_hull_meV_per_atom": 0, "magnetic_order": "antiferromagnetic"}, "notes_on_the_results": {"notes": ["The values aren't for the structure given, but for the one to which it relaxes again in PBEsol, where its volume is 6.0% smaller. The moments within its atoms' spheres are 2% below the ground state's.", "The two spins conduct alike along every direction, so the current isn't polarised.", "Any mean free path isn't scaled to the converged plasma energies, and its convergence wasn't checked. With an eighth of the points on the mesh for the Fermi surface, the resistivity differs by up to 2%. For any spin that carries much of the current, the full mesh's density of states is within 3% of the converged one. The phonons' own mesh wasn't refined.", "The remaining notes are on the crystal's structure and ground state.", "Its volume ends 7% smaller than in the measured structure from which it began, which is beyond the usual error.", "Learned potentials relaxed some other structures of this formula and put them higher, and DFT didn't calculate them, so one may still be lower.", "In its magnetic order, a distortion strains the crystal by up to 0.9%, which is averaged out in the structure that is given."]}, "run_times": {"this_property": ["PBEsol single point (4 atoms, 90 k-points, spin-polarised): 6 s on 4 vCPUs (AMD EPYC).", "PBEsol relaxation (4 atoms, 350 k-points, spin-polarised, 5 steps): 11 s on 4 vCPUs (AMD EPYC).", "PBEsol relaxation (4 atoms, 2,106 k-points, spin-polarised, 5 steps): 11 s on 16 vCPUs (AMD EPYC).", "PBEsol DFPT electron–phonon coupling with its ground state and Boltzmann resistivity (4 atoms, 432 k-points, 16-point q-mesh, 8,192-point fine k- and q-mesh, spin-polarised): 11 min on 60 vCPUs (Intel Xeon).", "Together these used 11 vCPU-hours."]}}